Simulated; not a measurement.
{"material": "amorphous SiO₂", "defect": "Ni in place of Si", "method": "These results are calculated by density functional theory, in the hybrid HSE06 unless a key names another functional. The film is modelled by 6 periodic cells, with no surface, which were chosen from 12 for a low energy, a wide gap and few dangling bonds. First the learned potential PET-MAD-S 1.6 quenched them from the melt at about 80 K/ps, with springs to keep hot anions from pairing. r²SCAN then aged each by keeping whichever of over 100 local disturbances lowered it, and r²SCAN+rVV10 relaxed it to zero stress. Plain r²SCAN then relaxed its atoms once more. Each site is a random Si atom of a cell. The film only relaxes about the defect, and isn't melted or annealed with it, so an impurity that was there during growth may be bonded otherwise. Our plane-wave PAW DFT code relaxed each charge at fixed volume and spin, first in r²SCAN (500 eV) from distorted starts and from the neighbouring charges' structures, and then in HSE06 (450 eV) from the best of those, at the k-point (¼, ¼, ¼), with Γ too for the band edges. Spin–orbit coupling and zero-point motion are left out. Charged cells have Kumagai and Oba's correction, and vertical levels that of Gake et al., both in our own code, with the film's dielectric constants from perturbation theory in r²SCAN, at Γ in one to three of its cells. A carrier that is trapped away from the defect gets a point charge of its own, even in a neutral cell. Where such a neutral has one pair and no spin, the defect's point charge is shifted by the dipole of the ions' moves. With a distant carrier the correction is rough, and can be off by more than the error stated below.", "known_error": "In our tests, mostly on vacancies, H and main-group guests in oxides and nitrides, a site's thermodynamic level in HSE06 moved by 0.05 eV in VASP at the same structures (root mean square), by 0.2 in a cell four times as large, and by 0.2 with 60% more starts, which moved a mean of six sites by 0.1. Most hardly moved, and a few by 1 eV or more. Those starts moved HSE06's vertical levels by 0.4 eV, and formation energies in both HSE06 and r²SCAN by 0.2, apart from two sites in Si₃N₄. Where we compared them, HSE06's gaps of such cells lay from about 1.5 eV under measured ones (SiO₂ and AlN) to about 1 over (Nb₂O₅), so whether a level near an edge is in a real film's gap isn't settled.", "check_against_measurements": "In HSE06, eleven vertical levels in amorphous oxides were 0.9 eV from measured absorption, photoemission and detrapping energies (root mean square), which misses our bar of 0.6, though an absorption also has the attraction that these leave out. The error in a change was 1.2 eV, against 2.1 for predicting none. HSE06's thermodynamic levels in two silicate glasses failed against redox potentials in melts: under 80% of pairs were in order, and changes were worse than predicting none. A melt compensates each charge and these cells don't, and the errors follow the defect's charge, by about 1 eV for each unit.", "warnings": ["Some of these results are doubtful; see the notes after them."], "definitions": "A level is the Fermi level at which two relaxed charges are equal in energy, whatever barrier lies between them. A vertical level keeps the atoms of its first charge, and has no attraction between electron and hole. Each method's edges are its own highest filled and lowest empty levels of the same cell with nothing added. They can be tail states, and they and the film's own traps can lie on the miscoordinated atoms that a fast quench leaves. U is the level at which a charge gains an electron less that at which it loses one. It is given only at sites where every carrier is on or beside the defect, and the spin on the Ni changes in both steps with no bond between anions made or broken, so its mean needn't be the difference of the mean levels. A carrier counts as spread if under about half of it lies in a sphere of 15 atoms' volume. So small a cell can't hold a shallow, hydrogen-like state. A state with no unpaired electron is spin-restricted. Each method has its own state of each charge, which is the lowest that it found before any correction, except that one with a spread carrier has to be 0.7 eV lower to count, and one with a carrier trapped elsewhere 0.5 eV. Charges that weren't tried can be lower, as the film itself can trap further carriers. A bond is any contact within 0.45 Å of the covalent radii's sum that no third atom bridges at over 80°. But two cations, or two anions, that have two N or O neighbours in common count as bonded only if they share a filled orbital near the gap. Formation energies have the Fermi level at the method's own valence edge, and exchange atoms with fcc Ni and Si. They leave out what the glass itself gained, where undoing the defect shows a gain. If the Ni held all the change, its formal valence would be the charge plus 4. An atom's spin or share is that in its Voronoi cell. Where a state lists contacts between the film's cations, two that have an N or O neighbour in common appear only if they share a filled orbital near the gap. A real bond can be missing from that list.", "charges_tried": ["+1", "0", "−1", "−2"], "charges_left_out_as_too_large_for_the_cell": ["−3"], "site": "2 of 6", "place_angstrom": [4.49, 1.52, 2.82], "bonds_of_the_Si_that_was_there_in_r2scan": "O at 1.58, O at 1.62, O at 1.62, O at 1.62 Å", "the_host_cells_atoms_by_number_of_bonds_in_r2scan": {"O": {"2": 72}, "Si": {"4": 36}}, "structure_before_relaxing_made_from_the_r2scan_host": {"lattice_angstrom": [[11.727, 0.015, -0.007], [0.015, 11.403, 0.171], [-0.007, 0.171, 11.573]], "positions_angstrom": {"O1": [3.82, 2.45, 1.67], "O2": [4.86, 1.62, 11.24], "O3": [5.85, 9.45, 1.54], "O4": [7.17, 10.68, 3.38], "O5": [0.85, 3.22, 7.81], "O6": [8.36, 8.76, 2.03], "O7": [6.43, 3.31, 5.99], "O8": [9.11, 4.17, 11.43], "O9": [11.18, 3.27, 10.03], "O10": [3.22, 9.47, 1.35], "O11": [8.32, 3.77, 4.19], "O12": [1.16, 5.36, 11.24], "O13": [7.91, 1.78, 7.53], "O14": [8.79, 6.46, 0.84], "O15": [11.63, 5.28, 2.88], "O16": [5.78, 6.83, 11.23], "O17": [3.09, 5.37, 9.44], "O18": [7.32, 2.04, 10.7], "O19": [3.64, 5.29, 0.4], "O20": [8.17, 5.28, 6.36], "O21": [9.35, 11.15, 6.89], "O22": [2.46, 0.52, 0.26], "O23": [4.16, 6.84, 4.23], "O24": [1.59, 3.27, 2.78], "O25": [9.71, 1.6, 11.51], "O26": [4.35, 0.02, 2.32], "O27": [10.11, 4.2, 7.78], "O28": [1.82, 3.36, 5.32], "O29": [9.74, 2.1, 5.67], "O30": [3.39, 2.97, 7.4], "O31": [10.5, 1.63, 8.13], "O32": [2.71, 7.66, 7.98], "O33": [7.91, 6.12, 9.99], "O34": [2.26, 5.29, 6.94], "O35": [10.15, 9.5, 11.03], "O36": [11.37, 3.28, 1.02], "O37": [10.45, 6.17, 10.46], "O38": [9.48, 6.71, 3.33], "O39": [6.07, 1.78, 3.05], "O40": [0.41, 8.67, 6.94], "O41": [2.91, 10.07, 10.35], "O42": [8.49, 11.21, 10.05], "O43": [2.39, 10.21, 7.74], "O44": [5.48, 5.63, 2.1], "O45": [10.49, 5.0, 5.21], "O46": [3.56, 0.79, 8.89], "O47": [9.61, 8.83, 5.98], "O48": [8.69, 1.38, 3.32], "O49": [3.83, 4.37, 3.79], "O50": [10.86, 8.05, 1.54], "O51": [5.88, 4.16, 11.47], "O52": [2.65, 8.63, 5.55], "O53": [0.72, 6.24, 8.84], "O54": [0.58, 7.9, 10.9], "O55": [0.8, 9.96, 0.5], "O56": [4.88, 9.89, 8.46], "O57": [7.2, 9.56, 7.13], "O58": [11.51, 7.32, 4.8], "O59": [6.25, 5.4, 4.52], "O60": [7.83, 11.16, 0.94], "O61": [7.63, 8.71, 10.56], "O62": [7.03, 0.81, 5.27], "O63": [10.34, 6.71, 7.13], "O64": [10.8, 2.86, 3.47], "O65": [5.33, 1.24, 7.14], "O66": [3.54, 1.84, 4.09], "O67": [5.32, 2.93, 9.14], "O68": [4.46, 9.29, 3.81], "O69": [5.12, 8.33, 6.26], "O70": [9.31, 9.15, 8.58], "O71": [6.15, 7.63, 8.66], "O72": [2.7, 3.19, 10.94], "Si73": [8.33, 0.85, 11.11], "Si74": [0.28, 6.41, 10.38], "Si75": [0.06, 3.68, 2.53], "Si76": [5.88, 2.74, 10.65], "Si77": [4.47, 9.85, 2.3], "Si78": [10.8, 6.07, 4.03], "Si79": [5.82, 8.86, 7.63], "Si80": [11.47, 8.79, 0.22], "Si81": [9.37, 1.3, 7.03], "Si82": [6.67, 1.8, 6.49], "Si83": [3.46, 10.57, 8.91], "Si84": [10.33, 3.1, 11.4], "Si85": [8.88, 9.63, 10.06], "Si86": [6.84, 7.34, 10.1], "Si87": [11.11, 3.1, 8.43], "Si88": [3.4, 1.83, 0.23], "Si89": [8.82, 9.66, 7.13], "Si90": [2.02, 8.8, 7.04], "Si91": [7.33, 9.98, 1.93], "Si92": [4.92, 5.55, 3.63], "Si93": [2.36, 10.31, 0.25], "Si94": [4.12, 8.26, 4.99], "Si95": [10.93, 7.91, 6.2], "Si96": [7.23, 0.81, 3.68], "Si97": [7.3, 4.45, 5.26], "Si98": [9.41, 2.56, 4.17], "Si99": [9.04, 5.75, 11.09], "Si100": [2.69, 3.24, 3.97], "Si101": [2.24, 6.15, 8.3], "Si102": [2.64, 4.81, 10.9], "Si103": [4.38, 2.0, 8.19], "Si104": [9.36, 7.51, 1.93], "Si105": [5.25, 5.38, 0.51], "Si106": [9.77, 5.28, 6.65], "Si107": [2.07, 3.68, 6.87], "Ni108": [4.49, 1.52, 2.82]}}, "gap_in_hse06_ev": 7.51, "gap_in_r2scan_ev": 6.36, "levels": [{"charges": "+1/0", "above_valence_edge_in_hse06_ev": 0.99, "below_conduction_edge_in_hse06_ev": 6.52, "above_valence_edge_in_r2scan_ev": -0.06}, {"charges": "0/−1", "above_valence_edge_in_hse06_ev": 2.2, "below_conduction_edge_in_hse06_ev": 5.31, "above_valence_edge_in_r2scan_ev": 1.99}, {"charges": "−1/−2", "above_valence_edge_in_hse06_ev": 5.28, "below_conduction_edge_in_hse06_ev": 2.23, "above_valence_edge_in_r2scan_ev": 4.68}], "vertical_levels": [{"from_charge": "+1", "to_charge": "0", "above_valence_edge_in_hse06_ev": 2.63, "below_conduction_edge_in_hse06_ev": 4.89}, {"from_charge": "0", "to_charge": "+1", "above_valence_edge_in_hse06_ev": -0.48, "below_conduction_edge_in_hse06_ev": 7.99, "notes_on_hse06": ["Here it lies within the valence band."]}, {"from_charge": "0", "to_charge": "−1", "above_valence_edge_in_hse06_ev": 3.55, "below_conduction_edge_in_hse06_ev": 3.96}, {"from_charge": "−1", "to_charge": "0", "above_valence_edge_in_hse06_ev": 1.12, "below_conduction_edge_in_hse06_ev": 6.39}, {"from_charge": "−1", "to_charge": "−2", "above_valence_edge_in_hse06_ev": 6.52, "below_conduction_edge_in_hse06_ev": 0.99}, {"from_charge": "−2", "to_charge": "−1", "above_valence_edge_in_hse06_ev": 4.05, "below_conduction_edge_in_hse06_ev": 3.46}], "u_by_charge_in_hse06_ev": {"−1": 3.08}, "states_in_hse06": [{"charge": "+1", "unpaired_electrons": 3, "carriers": "on or beside the defect", "lowest_of_the_charges_tried_at_fermi_levels": "below 0.99 eV", "formation_energy_in_r2scan_ev": 8.74, "correction_included_in_hse06_ev": 0.48, "bonds_of_the_added_Ni": "O at 1.72, O at 1.73, O at 1.94, O at 2.00 Å", "new_bonds_between_anions": ["O1–O66 at 1.45 Å"], "atoms_with_most_spin": [{"atom": "Ni108", "spin": 2.01}, {"atom": "O26", "spin": 0.41, "from_the_added_atom_angstrom": 1.7, "bonds": "Si at 1.62, Ni at 1.73 Å"}, {"atom": "O39", "spin": 0.31, "from_the_added_atom_angstrom": 1.7, "bonds": "Si at 1.64, Ni at 1.72 Å"}, {"atom": "O1", "spin": 0.12, "from_the_added_atom_angstrom": 1.9, "bonds": "O at 1.45, Si at 1.75, Ni at 1.94 Å"}], "other_minima": [{"uncorrected_energy_over_this_in_hse06_ev": 0.44, "unpaired_electrons": 5}, {"uncorrected_energy_over_this_in_hse06_ev": 0.49, "unpaired_electrons": 3}, {"uncorrected_energy_over_this_in_hse06_ev": 0.51, "unpaired_electrons": 5}, {"uncorrected_energy_over_this_in_hse06_ev": 0.67, "unpaired_electrons": 1}, {"uncorrected_energy_over_this_in_hse06_ev": 0.87, "unpaired_electrons": 3}, {"uncorrected_energy_over_this_in_hse06_ev": 0.87, "unpaired_electrons": 1}], "unpaired_electrons_tried_in_either_method": [1, 3, 5], "starts": {"HSE06": 10, "r²SCAN": 27}, "largest_force_ev_per_angstrom": 0.01, "relaxed_positions_of_atoms_that_moved_over_0.15_angstrom": {"O1": [3.55, 2.44, 1.92], "O2": [4.75, 1.88, 11.53], "O4": [7.32, 10.62, 3.4], "O5": [0.9, 3.07, 7.73], "O6": [8.4, 8.8, 1.85], "O11": [8.43, 3.57, 4.28], "O13": [8.03, 1.92, 7.42], "O15": [11.26, 5.45, 2.72], "O24": [1.55, 3.97, 2.68], "O26": [4.47, 0.02, 2.13], "O28": [1.97, 3.26, 5.23], "O29": [10.08, 2.1, 5.76], "O30": [3.45, 2.82, 7.31], "O38": [9.31, 6.89, 3.38], "O39": [6.61, 1.8, 2.9], "O48": [9.07, 1.17, 3.52], "O49": [4.0, 4.31, 3.79], "O54": [0.49, 7.97, 10.74], "O59": [6.42, 5.33, 4.4], "O64": [10.99, 2.93, 3.5], "O65": [5.47, 1.2, 7.24], "O66": [2.99, 1.99, 3.19], "O67": [5.2, 2.91, 9.24], "O72": [2.5, 3.22, 11.15], "Si75": [-0.05, 3.9, 2.44], "Si78": [10.63, 6.19, 4.0], "Si88": [3.21, 1.82, 0.32], "Si96": [7.54, 0.73, 3.71], "Si98": [9.66, 2.5, 4.26], "Si100": [2.6, 3.55, 3.8], "Ni108": [4.91, 1.49, 2.92]}}, {"charge": "0", "unpaired_electrons": 2, "carriers": "on or beside the defect", "lowest_of_the_charges_tried_at_fermi_levels": "above 0.99 eV and below 2.20 eV", "formation_energy_in_r2scan_ev": 8.68, "bonds_of_the_added_Ni": "O at 1.72, O at 1.72, O at 1.73, O at 1.75 Å", "atoms_with_most_spin": [{"atom": "Ni108", "spin": 1.4}, {"atom": "O26", "spin": 0.21, "from_the_added_atom_angstrom": 1.7, "bonds": "Si at 1.61, Ni at 1.72 Å"}, {"atom": "O39", "spin": 0.14, "from_the_added_atom_angstrom": 1.7, "bonds": "Si at 1.63, Ni at 1.73 Å"}], "other_minima": [{"uncorrected_energy_over_this_in_hse06_ev": 0.05, "unpaired_electrons": 4}, {"uncorrected_energy_over_this_in_hse06_ev": 0.12, "unpaired_electrons": 2}, {"uncorrected_energy_over_this_in_hse06_ev": 0.19, "unpaired_electrons": 4}, {"uncorrected_energy_over_this_in_hse06_ev": 0.34, "unpaired_electrons": 0}, {"uncorrected_energy_over_this_in_hse06_ev": 0.51, "unpaired_electrons": 2}], "unpaired_electrons_tried_in_either_method": [0, 2, 4], "starts": {"HSE06": 7, "r²SCAN": 15}, "largest_force_ev_per_angstrom": 0.007, "relaxed_positions_of_atoms_that_moved_over_0.15_angstrom": {"O1": [3.54, 2.4, 1.79], "O2": [4.77, 1.75, 11.3], "O3": [5.88, 9.3, 1.63], "O23": [4.37, 7.05, 4.1], "O26": [4.6, 0.09, 1.89], "O39": [6.22, 1.73, 3.19], "O48": [8.78, 1.26, 3.43], "O49": [3.73, 4.61, 3.71], "O62": [7.1, 0.68, 5.38], "O66": [3.6, 2.06, 4.21], "O68": [4.35, 9.58, 3.83], "O69": [5.17, 8.49, 6.21], "Si94": [4.16, 8.41, 4.94], "Si96": [7.31, 0.68, 3.79], "Si100": [2.69, 3.4, 3.93]}}, {"charge": "−1", "unpaired_electrons": 3, "carriers": "on or beside the defect", "lowest_of_the_charges_tried_at_fermi_levels": "above 2.20 eV and below 5.28 eV", "formation_energy_in_r2scan_ev": 10.67, "correction_included_in_hse06_ev": 0.37, "bonds_of_the_added_Ni": "O at 1.77, O at 1.79, O at 1.80, O at 1.84 Å", "atoms_with_most_spin": [{"atom": "Ni108", "spin": 2.15}, {"atom": "O66", "spin": 0.22, "from_the_added_atom_angstrom": 1.8, "bonds": "Si at 1.60, Ni at 1.80 Å"}, {"atom": "O1", "spin": 0.2, "from_the_added_atom_angstrom": 1.8, "bonds": "Si at 1.59, Ni at 1.84 Å"}, {"atom": "O39", "spin": 0.18, "from_the_added_atom_angstrom": 1.8, "bonds": "Si at 1.59, Ni at 1.79 Å"}], "other_minima": [{"uncorrected_energy_over_this_in_hse06_ev": 0.41, "unpaired_electrons": 1}], "unpaired_electrons_tried_in_either_method": [1, 3], "starts": {"HSE06": 2, "r²SCAN": 17}, "largest_force_ev_per_angstrom": 0.016, "relaxed_positions_of_atoms_that_moved_over_0.15_angstrom": {"O1": [3.73, 2.58, 1.69], "O3": [5.88, 9.3, 1.62], "O23": [4.31, 6.9, 4.19], "O26": [4.51, 0.04, 2.02], "O39": [6.41, 1.84, 3.02], "O48": [8.91, 1.21, 3.46], "O66": [3.44, 1.85, 4.22], "Ni108": [4.64, 1.56, 2.92]}}, {"charge": "−2", "unpaired_electrons": 2, "carriers": "on or beside the defect", "lowest_of_the_charges_tried_at_fermi_levels": "above 5.28 eV", "formation_energy_in_r2scan_ev": 15.35, "correction_included_in_hse06_ev": 1.6, "bonds_of_the_added_Ni": "O at 1.88, O at 1.89, O at 1.90, O at 1.93 Å", "atoms_with_most_spin": [{"atom": "Ni108", "spin": 1.75}], "unpaired_electrons_tried_in_either_method": [0, 2], "starts": {"HSE06": 1, "r²SCAN": 14}, "largest_force_ev_per_angstrom": 0.019, "relaxed_positions_of_atoms_that_moved_over_0.15_angstrom": {"O1": [3.73, 2.64, 1.8], "O3": [5.89, 9.24, 1.67], "O4": [7.37, 10.56, 3.42], "O11": [8.42, 3.6, 4.23], "O23": [4.35, 6.88, 4.22], "O24": [1.58, 3.43, 2.71], "O26": [4.63, 0.06, 2.02], "O28": [1.76, 3.52, 5.21], "O29": [9.93, 2.14, 5.8], "O39": [6.66, 1.78, 2.81], "O48": [9.06, 1.09, 3.57], "O59": [6.36, 5.3, 4.41], "O66": [3.33, 1.79, 4.24], "Si88": [3.36, 1.88, 0.47], "Si96": [7.47, 0.73, 3.63], "Si98": [9.57, 2.45, 4.26], "Ni108": [4.79, 1.62, 3.05]}}], "notes_on_the_results": {"warnings": ["HSE06 often shares a hole between two O in silica, as at five of our six sites of Al there, where spin resonance finds it on one."]}}